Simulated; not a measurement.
{"formula": "Ba6SrZr(BO3)6", "space_group": "R-3", "property": "point defect", "of": {"defect": "O vacancy", "site": ["O", "18f", 0.0092, 0.2575, 0.1995]}, "method": {"name": "DD-RSH-CAM supercell at one k-point, with the atoms held where r²SCAN left them after a search in PBEsol, and corrected for its size", "program": "VASP 6.6.1, with our DFT code for the band gap and the permittivities, and pydefect 0.10.1 for the correction", "known_error": "Seven anion vacancies' levels were 0.2 eV from measured ones on average."}, "notes": ["Charges from +2 to −2 were calculated, in a supercell of 64 atoms whose images lie 9.9 Å apart. There, at one mean-value k-point, away from Γ, VASP relaxed twelve defect structures with PBEsol, and then, with r²SCAN, the best at each charge that the defect held. A relaxation stops, often at its first step in the second functional, once it is predicted to gain under 4 meV more in the first or 8 meV in the second, and that gain is counted. One that runs out of steps may have up to 50 meV left. The size correction (after Kumagai and Oba) uses a static permittivity of 11.6 to 12.1 by axis. Of three sites it is on the one that is lowest at a charge of +2, by 1.10 and 1.48 eV in PBEsol. Its other charges were started only there, and on another site its levels may differ.", "Only the nearest neighbours are listed, so longer bonds may be left out.", "The remaining notes are on the crystal's structure and ground state.", "The gap in r²SCAN is typically 20 to 30% too narrow, by our tests."], "caution": "Some of these results are doubtful; see the notes after them.", "structure": {"cell": {"a": 12.982, "c": 9.627}, "sites": [["Ba", "18f", 0.0371, 0.4678, 0.3092], ["Sr", "3a", 0, 0, 0], ["Zr", "3b", 0, 0, 0.5], ["B", "18f", 0.0596, 0.1925, 0.2433], ["O", "18f", 0.0092, 0.2575, 0.1995], ["O", "18f", 0.0377, 0.8692, 0.1605], ["O", "18f", 0.0423, 0.1517, 0.3822]], "relaxed_in": "r²SCAN", "starting_structure": "a calculated one from the Materials Cloud three-dimensional crystals database, as copied in the data set Massive Atomic Diversity"}, "values": {"host_band_gap_eV": 7.97, "stable_charges": [2, 0, -1, -2], "transition_levels": [{"charges": "+2/0", "above_valence_band_eV": 5.32, "below_conduction_band_eV": 2.65}, {"charges": "0/-1", "above_valence_band_eV": 6.81, "below_conduction_band_eV": 1.16}, {"charges": "-1/-2", "above_valence_band_eV": 7.91, "below_conduction_band_eV": 0.05}]}, "ground_state": {"method": "r²SCAN", "program": "our DFT code", "energy_above_hull_meV_per_atom": 0, "magnetic_order": "none"}, "notes_on_the_results": {"notes": ["VASP then ran DD-RSH-CAM on five of the defect's structures and on the perfect cell, with the atoms held. Those are the states that were stable in r²SCAN or might become so, and the hybrid hasn't tested any other charge. The valence-band top is the perfect cell's highest level, moved by r²SCAN's step from its k-point to the true top, and the gap of 8.0 eV is DD-RSH-CAM's by our DFT code. DD-RSH-CAM's share of exact exchange falls from 100% at short range to 32% at long range, which is the inverse of the crystal's electronic permittivity, and is half way between at 0.3 Å. Where a band edge is made of d levels whose shell isn't full, DD-RSH-CAM's gap can be far too wide: by 1 to 3 eV in the monoxides from MnO to NiO (Liu et al., 2020, J. Phys.: Condens. Matter 32, 015502). In our tests it is 0.7 eV too wide in TiO₂, whose shell is empty, and in LiCoO₂, whose cobalt has no moment, it is 6.5 eV where HSE06 gives 4.2.", "As the Fermi level rises through the gap, the defect's charge goes from +2 to 0, then −1, then −2. (+2/0) lies 5.32 eV above the valence-band top and 2.65 eV below the conduction-band bottom. It takes more than one electron at once (negative U), and there the charge +1 lies 0.36 eV higher. (0/−1) lies 6.81 eV above the valence-band top and 1.16 eV below the conduction-band bottom. (−1/−2) lies 7.91 eV above the valence-band top and 0.05 eV below the conduction-band bottom.", "Counting from the valence-band top, the study from r²SCAN's energies, in HSE06's gap of 5.9 eV, has (+2/0) at 3.71 eV; (0/−1) at 5.33 eV. That puts (+2/0) 2.17 eV and (0/−1) 0.55 eV below HSE06's conduction-band bottom.", "At a charge of +2, one B atom nearby moves 1.0 Å away from the site, and then has 3 O at 1.33 to 1.47 Å. At a charge of 0, its nearest B (at first 1.37 Å away) moves about 0.1 Å inwards. At a charge of −1, with one unpaired electron and 83% of the atoms' spin on one Zr, its nearest B (at first 1.37 Å away) moves about 0.1 Å inwards. At a charge of −2, its nearest B (at first 1.37 Å away) moves about 0.1 Å inwards.", "At a charge of −1, DD-RSH-CAM leaves a force of 1.4 eV/Å, net of any in the perfect cell, on an atom, so that state might gain up to some tenths of an eV by relaxing.", "That near the conduction-band bottom, and at so high a charge, (−1/−2) may not lie in the gap at all, given the error of the correction for the cell's size.", "In the study in r²SCAN, the last electron at a charge of −1 and −2 is bound hardly more deeply, if at all, than one that traps itself in the perfect crystal, which gains 1.08 eV with its self-interaction avoided. So it may belong or pass to the host, and those charges may not be stable."]}, "run_times": {"this_property": ["Our DFT code, r²SCAN DFPT permittivity and Born charges with their ground state (32 atoms, 3×3×3 k-mesh, further k-points of its own for the field's response): 21 s on 16 vCPUs (AMD EPYC).", "Our DFT code, RPA@r²SCAN dielectric matrix at one q-point with its ground state (32 atoms, 1 k-point, 1,954 empty bands, 150 eV screening cutoff): 53 s on 16 vCPUs (AMD EPYC).", "Our DFT code, DD-RSH-CAM single point (32 atoms, 3×3×3 k-mesh): 2.3 min on 16 vCPUs (AMD EPYC).", "Our DFT code, DD-RSH-CAM's screened stand-in single point with band energies (32 atoms, 3×3×3 k-mesh, bands at 2 k-points): 3.4 min on 16 vCPUs (AMD EPYC).", "Our DFT code, r²SCAN single point (32 atoms, 3×3×3 k-mesh): 8 s on 4 vCPUs (AMD EPYC).", "Our DFT code, HSE06 single point with band energies (32 atoms, 3×3×3 k-mesh, bands at 2 k-points): 2.4 min on 16 vCPUs (AMD EPYC).", "Our DFT code, r²SCAN single point with band energies (32 atoms, 54 k-points, bands at 4 k-points): 21 s on 4 vCPUs (Intel Xeon 6975P-C).", "Our DFT code, r²SCAN DFPT Γ-point phonons, permittivity and Born charges with their ground state (32 atoms, 3×3×3 k-mesh, further k-points of its own for the field's response): 65 s on 16 vCPUs (AMD EPYC).", "pydefect, finite-size charge corrections, 18 runs: 2 to 3 s each on 4 vCPUs, summing to 44 s.", "Its runs, timed or not, include those on the perfect crystal, and the semilocal search for the defect's structures."]}}